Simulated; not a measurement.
{"formula": "Rb2Sr2NpS6", "space_group": "C2/m", "property": "refractive index and optical absorption", "method": {"name": "r²SCAN+rVV10 by independent particles, moved to HSE06's gap, without excitons, local fields, phonons or spin–orbit coupling", "program": "dft", "known_error": "We have no test on magnets, and in our tests on 54 other crystals with direct gaps over 1.2 eV, it missed the refractive index measured below the gap by 3% on average."}, "notes": ["In a magnet one shift for all transitions is crude, and those within an ion's own shell, which colour many such crystals, are missing. With Np, spin–orbit coupling could lower the edge by anything from almost nothing to about 1.2 eV, and no value from this spectrum is corrected for that. If p, d or f levels of Np form a band edge, spin–orbit coupling mixes them, which can brighten a weak or forbidden transition, though not one that parity forbids, and can shrink the spread between polarisations. r²SCAN+rVV10 misplaces the f levels of Np, so the transitions from or to them are unreliable.", "Spin–orbit coupling, which is left out, splits a partly filled f shell, and may change the gap and this spectrum markedly.", "The onsets share the error of HSE06's gap. We have no test on such magnets, and in our tests on four magnetic dioxides of actinides HSE06 missed the measured gap by 0.3 eV on average.", "The remaining notes are on the crystal's structure and ground state.", "A partly filled 5f shell has several states in r²SCAN, and a calculation can end in one that is up to 0.1 eV per atom above the lowest, with another gap and another ranking of the magnetic orders.", "The ground state's moments on neptunium are the spins alone, without the orbital moments that spin–orbit coupling brings. The real moments on neptunium, and their order, may be quite different, or they may vanish.", "r²SCAN puts the filled 5f levels of neptunium too high and the empty ones too low, so the real gap may be much wider than r²SCAN's.", "r²SCAN+rVV10 can choose the wrong magnetic order, or give one to a crystal that really has none."], "structure": {"cell": {"a": 7.317, "b": 12.346, "c": 8.027, "beta": 108.35}, "sites": [["Rb", "4g", 0, 0.1771, 0], ["Sr", "4h", 0, 0.3357, 0.5], ["Np", "2c", 0, 0, 0.5], ["S", "4i", 0.2185, 0, 0.3061], ["S", "8j", 0.2126, 0.1469, 0.6933]], "relaxed_in": "r²SCAN+rVV10", "starting_structure": "a calculated one from the Alexandria database"}, "values": {"refractive_index_at_long_wavelengths": 2.24, "electronic_permittivity": 5.01, "refractive_index_at_589_nm": 2.83, "refractive_index_at_589_nm_by_polarisation": {"at 31° from c": 2.53, "at 46° from b": 2.8, "at 40° from a": 3.14}, "birefringence_at_long_wavelengths": 0.123, "birefringence_at_589_nm": 0.611, "abbe_number": null, "onset_of_direct_absorption_at_1_per_μm_eV": 1.89, "onset_above_band_gap_eV": 0.15, "onset_of_direct_absorption_at_10_per_μm_eV": 2.07, "direct_absorption_at_589_nm_per_μm": 13, "efficiency_of_an_ideal_solar_cell_0.5_μm_thick_by_direct_absorption_percent": 23.5}, "ground_state": {"method": "r²SCAN+rVV10", "program": "dft", "energy_above_hull_meV_per_atom": 99, "magnetic_order": "antiferromagnetic"}, "notes_on_the_results": {"notes": ["Every transition is moved up by 0.48 eV, which makes the least direct gap 1.76 eV, as in HSE06. That is also its band gap, to within 0.02 eV.", "The transition across r²SCAN+rVV10's least direct gap is weak: its Kane energy 2|p|²/m is 0.02 eV, as a mean over polarisations. The first transition at that point whose mean Kane energy is 1 eV or more lies 2.04 eV higher.", "Some polarisation reaches 1 per μm at 1.82 eV, and at 1.97 eV all of them do, a spread of 0.14 eV. The first polarisation lies at 40° from c and the last at 21° from a, 66° apart.", "Up to 9 eV, the mean ε₂, smoothed by 0.1 eV, has 6 peaks, of which the lowest in energy and the most prominent are 3.6 at 2.4 eV, 2.9 at 3.4 eV, 6.8 at 4.0 eV and 3.3 at 5.2 eV.", "Light of 589 nm lies above the direct gap, so the index there is the real part of a complex one, which we haven't tested and which can change fast with the wavelength. The mean index doesn't rise from 656 nm to 486, where it is 2.67 and 2.10, so it has no Abbe number.", "Sunlight (AM1.5G) offers 21.2 mA/cm² above the band gap of 1.74 eV, of which a film 500 nm thick on a mirror, with no reflection at its front, absorbs 17.7. With only the radiative loss of a perfect absorber with that gap, a film's efficiency would be 23.5%.", "The remaining notes are on the crystal's structure and ground state.", "The spins lie 7.2 Å or more apart and hardly couple, so they would be paramagnetic at all but the lowest temperatures."]}, "run_times": {"this_property": ["HSE06 single point with band energies (22 atoms, 12 k-points, bands at 6 k-points, spin-polarised): 19 min on 32 vCPUs (Intel Xeon).", "PBEsol+U single point, 2 runs (22 atoms, 4 k-points, spin-polarised): 33 to 40 s each on 4 vCPUs (Intel Xeon).", "PBEsol+U search for the lowest filling of the orbitals (22 atoms, 4 k-points, spin-polarised, light settings): 39 s on 4 vCPUs (Intel Xeon).", "HSE06 single point (22 atoms, 12 k-points, spin-polarised): 7.0 min on 32 vCPUs (Intel Xeon).", "r²SCAN+rVV10 single point with independent-particle optics, 2 runs (22 atoms, 64 k-points, spin-polarised): 4.3 min (1 k-point for the optics, 80 empty bands) and 58 min (164 empty bands, k·p interpolation between the k-points) on 16 vCPUs (Intel Xeon).", "Together these used 31 vCPU-hours."]}}